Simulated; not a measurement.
{"formula": "La3Cu3Sb4", "space_group": "I-43d", "property": "point defect", "of": {"defect": "C on Sb's site"}, "method": {"name": "r²SCAN supercell at one k-point, searched from several starting structures in PBEsol, corrected for its size, and set against HSE06's band edges", "program": "VASP 6.6.1, with our DFT code for the band edges and the permittivity, and pydefect 0.10.1 for the correction", "known_error": "Twenty-four acceptors' levels were 0.26 eV from measured ones on average, and mostly too deep; formation energies were 0.5 eV off for Schottky and Frenkel pairs, nearly all in halides, and a like calculation of neutral oxygen vacancies was 0.8 eV off."}, "caution": "Some of these results are doubtful; see the notes after them.", "structure": {"cell": {"a": 9.888}, "sites": [["La", "12a", 0.375, 0, 0.25], ["Cu", "12b", 0.875, 0, 0.25], ["Sb", "16c", 0.0779, 0.0779, 0.0779]], "relaxed_in": "r²SCAN", "starting_structure": "a calculated one from the Materials Project"}, "values": {"host_band_gap_eV": 0.54, "stable_charges": [0, -1], "transition_levels": [{"charges": "0/-1", "above_valence_band_eV": 0.05, "below_conduction_band_eV": 0.48, "kind": "probably a shallow acceptor"}], "formation_energy_with_fermi_level_at_valence_band_top_eV": {"+1": 4.57, "0": 4.33, "-1": 4.38}, "formation_energy_with_fermi_level_in_mid_gap_eV": 4.11, "growth_for_these_energies": {"favours_the_defect": "most", "chemical_potentials_from_elements_at_0_K_eV": {"C": 0.0, "Sb": -0.32}, "in_equilibrium_with": ["elemental C", "elemental Cu", "solid LaSb from the Materials Project"]}, "unpaired_electrons": {"0": 1, "-1": 0}}, "ground_state": {"method": "r²SCAN", "program": "our DFT code", "energy_above_hull_meV_per_atom": 0, "magnetic_order": "none"}, "notes_on_the_results": {"notes": ["Charges from +1 to −1 were calculated, in a supercell of 60 atoms whose images lie 9.9 Å apart. There, at one mean-value k-point, away from Γ, VASP relaxed ten defect structures with PBEsol, and then, with r²SCAN, the best at each charge that the defect held. A relaxation stops, often at its first step in the second functional, once it is predicted to gain under 4 meV more in the first or 8 meV in the second, and that gain is counted. One that runs out of steps may have up to 50 meV left. The size correction (after Kumagai and Oba) uses a static permittivity of 25, from our DFT code's perturbation theory with r²SCAN. That functional gives this crystal a direct gap of only 0.43 eV, so the permittivity is a rough one, from a coarse k-mesh that avoids the points of high symmetry.", "Aligned by the mean electrostatic potential, HSE06's valence-band top lies 0.15 eV below r²SCAN's, and its conduction-band bottom 0.02 eV below r²SCAN's, whose gap is 0.41 eV with the supercell's settings. These values leave out spin–orbit coupling, which narrows the ground state's gap by 0.10 eV. Unless it is said below, a deep level stays put while those edges move, so its depth changes by that edge's shift.", "No positive state was found to be stable in the gap (though the crossing (+1/0) lies only 0.25 eV inside the valence band). At a charge of 0 the hole has a wide orbital made of the band's own states, so that hole's energy is counted from the valence-band top, and moves with it from r²SCAN to HSE06.", "At a charge of −1, it has 3 Cu at 1.86 to 2.10 Å and 4 La at 2.66 to 3.64 Å, where Sb had 3 Cu at 2.74 Å and 6 La at 3.36 to 3.48 Å (of which 2 La are now 4.29 Å away), and lies 0.8 Å off the site, and one Cu atom has moved 2.0 Å towards the defect's site. At a charge of 0, with one unpaired electron and 38% of the atoms' spin on one C, five Sb and one Cu, it has 3 Cu at 1.85 to 2.15 Å and 3 La at 2.56 to 3.09 Å, where Sb had 3 Cu at 2.74 Å and 6 La at 3.36 to 3.48 Å (of which 3 La are now 3.76 to 4.38 Å away), and lies 0.9 Å off the site, and one Cu atom has moved 2.1 Å towards the defect's site.", "At a charge of +1 it or the atoms near it can rearrange, but the best such structure that was found misses being stable by 0.25 eV where it comes nearest: it has 1 Cu at 1.96 Å, 1 Sb at 2.29 Å and 3 La at 2.68 to 2.79 Å, where Sb had 3 Cu at 2.74 Å and 6 La at 3.36 to 3.48 Å (of which 3 La are now 3.95 to 4.71 Å away and 2 Cu are now 3.31 to 4.46 Å away), and lies 1.5 Å off the site.", "Much of the conduction-band bottom lies on La, whose 4f levels r²SCAN misplaces, so the defect's levels are less sure than usual.", "The level (0/−1) is probably shallow, since nearly all of its depth is the correction for the cell's size. Only the nearest neighbours are listed, so longer bonds may be left out.", "The remaining notes are on the crystal's structure and ground state.", "The ground state's band edges weren't searched for again with spin–orbit coupling, so its gap with that may be too wide.", "In r²SCAN, a gap as narrow as this crystal's is often half the real one, or less."]}, "run_times": {"this_property": ["Our DFT code, r²SCAN single point (20 atoms, 3×3×3 k-mesh): 12 s on 4 vCPUs (Intel Xeon 6975P-C).", "Our DFT code, HSE06 single point with band energies (20 atoms, 32 k-points, bands at 1 k-point): 5.2 min on 16 vCPUs (Intel Xeon).", "Our DFT code, r²SCAN single point with band energies (20 atoms, 4×4×4 k-mesh, bands at 4 k-points): 39 s on 4 vCPUs (Intel Xeon).", "Our DFT code, r²SCAN DFPT permittivity and Born charges with their ground state (20 atoms, 3×3×3 k-mesh): 15 min on 16 vCPUs (Intel Xeon).", "Our DFT code, r²SCAN DFPT Γ-point phonons with their ground state (20 atoms, 3×3×3 k-mesh): 24 min on 16 vCPUs (AMD EPYC).", "pydefect, finite-size charge corrections, 8 runs: 2 to 3 s each on 4 vCPUs (AMD EPYC), summing to 19 s.", "Its runs, timed or not, include those on the perfect crystal, and any on an element, but not those behind its hull of competing phases."]}}